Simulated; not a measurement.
{"formula": "NaInSe2", "space_group": "R-3m", "property": "the band gap as a Kohn–Sham gap plus an explicit derivative discontinuity", "method": {"name": "the GLLB-SC potential, starting from the crystal as relaxed in r²SCAN", "program": "GPAW 26.7.0", "run_in": "GLLB-SC", "in_general": "Kuisma and colleagues' potential (2010) models exact exchange, and jumps when an electron is added. It runs self-consistently on the ground state's structure, in any antiferromagnetic order, without spin–orbit coupling. Against measured gaps (Tran and Blaha's list, 2017), at measured cells, ours err by 0.35 eV without bias for 29 common s–p semiconductors. They average 0.8 eV too high for 19 wide-gap insulators, and 0.9 too low for four copper(I) compounds. GPAW gives the levels and the discontinuity, and our own scripts find the band edges. Any check in JDFTx uses pseudopotentials from an atomic solver of our own, since it can't read GPAW's files."}, "structure": {"cell": {"a": 3.997, "c": 20.88}, "sites": [["Na", "3a", 0, 0, 0], ["In", "3b", 0, 0, 0.5], ["Se", "6c", 0, 0, 0.2406]], "relaxed_in": "r²SCAN", "starting_structure": "a measured one from the Crystallography Open Database"}, "values": {"band_gap_in_GLLB-SC_in_eV": 2.28, "excess_of_the_least_direct_gap_over_the_band_gap_in_GLLB-SC_in_eV": 0.23}, "notes_on_the_results": {"notes": ["Band gap in GLLB-SC, by GPAW, on the structure that r²SCAN gave: 2.28 eV, indirect, from a point near k = (0, 0.11, 0.95) to the zone-boundary point k = (0, 0.5, 1). The least direct gap is 2.51 eV, at the zone-boundary point k = (0, 0.5, 1). Here k is in the reciprocal axes of the conventional cell.", "The Kohn–Sham levels lie 1.55 eV apart, and the derivative discontinuity raises the empty ones by 0.73 eV.", "Band gap in r²SCAN itself, by our DFT code in the ground state: 1.49 eV, indirect, from a point near k = (0, 0.13, 1.04) to the zone-boundary point k = (0, 0.5, 1)."]}, "run_times": {"this_calculation": ["GPAW, GLLB-SC ground state and band-edge search (4 atoms, 108 k-points): 68 s on 16 vCPUs (AMD EPYC)."]}}